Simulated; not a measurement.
{"material": "PtGa₂ on InGaAs₂(110)", "family": "semiconductors under one contact", "design": {"semiconductor": "InGaAs2", "face": "(110)", "contact": "PtGa2"}, "name": "PtGa₂ on InGaAs₂(110)", "semiconductor": "InGaAs2", "semiconductor_face": "(110)", "contact": "PtGa2", "contact_structure": "fluorite type", "contact_space_group": "Fm-3m", "spin": "none, so any magnetic order is left out", "terminating_element": null, "segregated_element": null, "method": "Periodic cells of alternating semiconductor and contact, each with two interfaces and its own orientation of the contact, which takes the strain. The learned potential PET-MAD chose each cell's endings and arrangement. Our DFT code then relaxed all but the semiconductor's middle in r²SCAN (PAW, 480 eV). A barrier joins r²SCAN's Fermi level to the bulk's HSE06 band edges through the electrostatic potential in that middle, with spin–orbit coupling in the valence edge. It and the interface energy are means of the cell's two interfaces. The interface energy is against the bulk semiconductor and the strained contact, whose strain energy is the learned potential's, at the chemical potentials given, which are in the middle of any range that is left free, and against the pure element for any added atoms. That with no reservoir has each cell at the potentials that favour it least, of those that the two crystals allow with the difference between the two mixed elements held as given. A relaxation has settled once its forces are under 0.12 eV/Å and the next step promises under 0.03 eV, or once they are under 0.35 eV/Å and two steps have gained under 0.03 eV.", "check_against_measurements": {"summary": "The calculated electron barriers were compared with 84 published values, for cleanly laid metals and a few silicides on 16 semiconductors, and their difference between two semiconductors under one contact was 0.42 eV off (root mean square), or 0.38 eV without two partly finished cases. Diamond, SiC, GaN and ZnO were then set aside, as their barriers had been 0.6 to 1.2 eV off in separate checks of changing the contact, and on the other eleven it was 0.30 eV off, against 0.58 eV for predicting none, with barriers that were 0.16 eV too low on average, and nearly 0.4 eV on ZnS, ZnTe and CdTe. The difference between two contacts on one III–V crystal was worse than predicting none, and so was that between two nitrides or other such compounds on Si or Ge. On Ge, counting a later comparison, six of the seven contacts that were calculated under 0.35 eV measure 0.49 to 0.60. The ordered alloys, InAs, GaSb, AlSb, AlP, BP, BAs, BeTe, CdSe, the polar faces of CdS, compound contacts on any of these but Si and Ge, hole barriers, interface energies and the effect of changing the face are unchecked.", "properties": {"electron barrier": {"bar": "missed, with an error in a change of 0.42 eV, against a bar of 0.40 and 1.50 for predicting no change, once two partly finished cases are counted", "least_change_taken_as_resolved": "0.45 eV"}}, "failed": {"a barrier's change between two contacts on one III–V crystal": "an error in a change of 0.22 eV, against a bar of 0.40 and 0.17 for predicting no change", "a barrier's change between two nitrides or other such compounds on Si or Ge": "an error in a change of 0.36 eV, against a bar of 0.40 and 0.26 for predicting no change"}}, "notes": ["arsenic's chemical potential is against its layers as r²SCAN relaxed them, which lie much further apart than in grey arsenic", "every interface is clean and at 0 K; the search lets the outer 3 to 4 Å of each crystal mix, which for a reactive metal can take up most or all of the contact, as that may be only 11 Å thick", "the search is short and can miss the lowest arrangement, and the barriers have no image lowering or band bending", "the k-mesh is shifted to leave out the zone's centre, so states at a band's very edge aren't sampled; a negative barrier means that the Fermi level lies in the band, and its size is rough", "VASP supplied the band edges' small steps from the k-mesh to the true extrema, and the spin–orbit shift", "the two mixed elements' chemical potentials differ as the energies of formation of InAs and GaAs do, or as nearly as the contact allows", "InGaAs₂ is an ordered crystal, which stands for the alloy with equal parts"], "caution": "Some of these results are doubtful; see the notes after them.", "electron_barrier_eV": 0.0, "hole_barrier_eV": 0.52, "hse06_band_gap_eV": 0.52, "interface_energy_J_per_m2": 0.7, "interface_energy_with_no_reservoir_J_per_m2": 0.76, "values_are": "means over the cells", "cells_without_a_result": 0, "barrier_standard_error_eV": 0.08, "barrier_standard_error_is": "from the 0.14 eV by which such a contact's cells usually scatter", "chemical_potentials_against_the_elements_eV": {"In": -0.36, "Ga": -0.49, "As": -0.36, "Pt": -0.91}, "cells": [{"contact_face": "(110)", "contact_strains_percent": [-0.2, -1.0], "area_angstrom2": 49.2, "formula": "As26Ga40In14Pt14", "electron_barrier_eV": 0.02, "hole_barrier_eV": 0.5, "interface_energy_J_per_m2": 0.48, "k_mesh": [4, 4, 1], "largest_force_eV_per_angstrom": 0.07, "relaxation_settled": true, "thickest_mixed_layer_angstrom": 0.0, "contact_atoms": 42, "contact_atoms_over_3.6_angstrom_from_the_semiconductors": 30, "structure_from_the_learned_potential": {"lattice_angstrom": [[4.154, 5.92, 0.0], [-4.154, 5.92, 0.0], [-0.015, -0.018, 42.181]], "species": ["Ga", "Ga", "Pt", "Pt", "Ga", "Ga", "Ga", "Ga", "Pt", "Pt", "Ga", "Ga", "In", "In", "As", "As", "Ga", "Ga", "As", "As", "As", "As", "In", "In", "Ga", "Ga", "As", "As", "As", "In", "As", "In", "Ga", "As", "Ga", "As", "As", "In", "As", "In", "Ga", "As", "Ga", "As", "As", "In", "As", "In", "Ga", "As", "Ga", "As", "As", "As", "In", "In", "Ga", "Ga", "As", "As", "As", "As", "In", "In", "Ga", "Ga", "Ga", "Ga", "Pt", "Pt", "Pt", "Pt", "Ga", "Ga", "Ga", "Ga", "Ga", "Ga", "Ga", "Ga", "Pt", "Pt", "Ga", "Ga", "Ga", "Ga", "Pt", "Pt", "Ga", "Ga", "Ga", "Ga", "Pt", "Pt"], "cartesian_positions_angstrom": [[2.087, 8.669, -17.994], [-2.067, 8.669, -17.994], [0.007, 4.228, -17.824], [0.007, 10.148, -17.824], [2.086, 5.736, -17.825], [-2.069, 5.736, -17.825], [0.009, 8.641, -15.853], [0.009, 2.721, -15.853], [2.085, 7.293, -15.824], [-2.069, 7.293, -15.824], [0.01, 5.764, -15.695], [0.01, 11.684, -15.695], [2.086, 8.834, -13.569], [-2.068, 8.834, -13.569], [0.01, 10.497, -13.475], [0.01, 4.577, -13.475], [0.007, 11.846, -11.387], [0.007, 5.926, -11.387], [-2.069, 7.281, -11.453], [2.085, 7.281, -11.453], [0.005, 10.471, -9.332], [0.005, 4.551, -9.332], [-2.073, 8.877, -9.361], [2.081, 8.877, -9.361], [0.003, 11.846, -7.259], [0.003, 5.926, -7.259], [-2.073, 7.287, -7.278], [2.081, 7.287, -7.278], [0.0, 10.478, -5.193], [-2.077, 8.88, -5.193], [0.0, 4.557, -5.193], [-2.077, 2.96, -5.193], [-4.154, 5.92, -3.116], [-2.077, 7.283, -3.116], [0.0, 5.92, -3.116], [2.077, 7.283, -3.116], [0.0, 10.478, -1.038], [-2.077, 8.88, -1.038], [0.0, 4.557, -1.038], [-2.077, 2.96, -1.038], [-4.154, 5.92, 1.038], [-2.077, 7.283, 1.038], [0.0, 5.92, 1.038], [2.077, 7.283, 1.038], [0.0, 10.478, 3.116], [-2.077, 8.88, 3.116], [0.0, 4.557, 3.116], [-2.077, 2.96, 3.116], [-4.154, 5.92, 5.193], [-2.077, 7.283, 5.193], [0.0, 5.92, 5.193], [2.077, 7.283, 5.193], [-0.004, 4.54, 7.257], [-0.004, 10.46, 7.257], [-2.082, 8.867, 7.28], [2.073, 8.867, 7.28], [-0.004, 5.917, 9.312], [-0.004, 11.837, 9.312], [-2.08, 7.272, 9.374], [2.074, 7.271, 9.374], [-0.008, 4.562, 11.397], [-0.008, 10.482, 11.397], [2.069, 8.822, 11.49], [-2.085, 8.822, 11.49], [-0.001, 5.74, 13.614], [-0.001, 11.661, 13.614], [-0.004, 2.697, 13.775], [-0.004, 8.617, 13.776], [-2.081, 7.268, 13.738], [2.073, 7.268, 13.738], [-0.004, 4.208, 15.745], [-0.004, 10.128, 15.745], [-2.08, 5.716, 15.741], [2.074, 5.716, 15.741], [-2.08, 8.649, 15.906], [2.075, 8.649, 15.906], [-0.004, 5.603, 17.913], [-0.004, 11.523, 17.913], [-0.004, 8.642, 17.902], [-0.004, 2.722, 17.902], [2.071, 7.109, 17.933], [-2.083, 7.109, 17.933], [2.072, 8.562, 20.048], [-2.082, 8.562, 20.048], [-2.083, 5.644, 20.048], [2.071, 5.644, 20.048], [-0.008, 4.134, 20.051], [-0.008, 10.055, 20.051], [-0.006, 5.603, 22.185], [-0.006, 11.524, 22.185], [-0.007, 8.641, 22.196], [-0.007, 2.721, 22.196], [2.068, 7.109, 22.163], [-2.086, 7.109, 22.163]]}, "structure_relaxed_in_r2scan": {"lattice_angstrom": [[4.154, 5.92, 0.0], [-4.154, 5.92, 0.0], [-0.017, -0.039, 42.122]], "species": ["Ga", "Ga", "Pt", "Pt", "Ga", "Ga", "Ga", "Ga", "Pt", "Pt", "Ga", "Ga", "In", "In", "As", "As", "Ga", "Ga", "As", "As", "As", "As", "In", "In", "Ga", "Ga", "As", "As", "As", "In", "As", "In", "Ga", "As", "Ga", "As", "As", "In", "As", "In", "Ga", "As", "Ga", "As", "As", "In", "As", "In", "Ga", "As", "Ga", "As", "As", "As", "In", "In", "Ga", "Ga", "As", "As", "As", "As", "In", "In", "Ga", "Ga", "Ga", "Ga", "Pt", "Pt", "Pt", "Pt", "Ga", "Ga", "Ga", "Ga", "Ga", "Ga", "Ga", "Ga", "Pt", "Pt", "Ga", "Ga", "Ga", "Ga", "Pt", "Pt", "Ga", "Ga", "Ga", "Ga", "Pt", "Pt"], "cartesian_positions_angstrom": [[2.085, 8.644, -17.955], [-2.069, 8.644, -17.955], [0.008, 4.193, -17.813], [0.008, 10.113, -17.813], [2.085, 5.711, -17.796], [-2.069, 5.711, -17.796], [0.008, 8.602, -15.827], [0.008, 2.682, -15.827], [2.085, 7.256, -15.793], [-2.069, 7.256, -15.793], [0.008, 5.741, -15.711], [0.008, 11.661, -15.711], [2.085, 8.846, -13.572], [-2.07, 8.846, -13.572], [0.007, 10.517, -13.468], [0.007, 4.596, -13.468], [0.006, 11.87, -11.395], [0.006, 5.95, -11.395], [-2.071, 7.299, -11.449], [2.083, 7.299, -11.449], [0.004, 10.492, -9.339], [0.004, 4.572, -9.339], [-2.073, 8.889, -9.365], [2.081, 8.889, -9.365], [0.003, 11.845, -7.264], [0.003, 5.925, -7.264], [-2.074, 7.294, -7.278], [2.08, 7.294, -7.278], [0.0, 10.478, -5.193], [-2.077, 8.88, -5.193], [0.0, 4.557, -5.193], [-2.077, 2.96, -5.193], [-4.154, 5.92, -3.116], [-2.077, 7.283, -3.116], [0.0, 5.92, -3.116], [2.077, 7.283, -3.116], [0.0, 10.478, -1.038], [-2.077, 8.88, -1.038], [0.0, 4.557, -1.038], [-2.077, 2.96, -1.038], [-4.154, 5.92, 1.038], [-2.077, 7.283, 1.038], [0.0, 5.92, 1.038], [2.077, 7.283, 1.038], [0.0, 10.478, 3.116], [-2.077, 8.88, 3.116], [0.0, 4.557, 3.116], [-2.077, 2.96, 3.116], [-4.154, 5.92, 5.193], [-2.077, 7.283, 5.193], [0.0, 5.92, 5.193], [2.077, 7.283, 5.193], [-0.003, 4.56, 7.264], [-0.003, 10.48, 7.264], [-2.08, 8.873, 7.286], [2.074, 8.873, 7.286], [-0.004, 5.935, 9.324], [-0.004, 11.855, 9.324], [-2.081, 7.285, 9.375], [2.073, 7.285, 9.375], [-0.005, 4.581, 11.399], [-0.005, 10.501, 11.399], [2.072, 8.829, 11.502], [-2.083, 8.829, 11.502], [-0.005, 5.72, 13.644], [-0.005, 11.64, 13.644], [-0.005, 2.662, 13.76], [-0.005, 8.582, 13.76], [-2.082, 7.237, 13.724], [2.072, 7.237, 13.724], [-0.004, 4.169, 15.748], [-0.004, 10.089, 15.748], [-2.082, 5.688, 15.727], [2.072, 5.688, 15.727], [-2.082, 8.618, 15.892], [2.072, 8.618, 15.892], [-0.005, 5.614, 17.869], [-0.005, 11.534, 17.869], [-0.005, 8.64, 17.907], [-0.005, 2.72, 17.907], [2.072, 7.109, 17.923], [-2.082, 7.109, 17.923], [2.071, 8.57, 20.033], [-2.084, 8.57, 20.033], [-2.083, 5.648, 20.029], [2.071, 5.648, 20.029], [-0.006, 4.176, 20.031], [-0.006, 10.096, 20.031], [-0.008, 5.607, 22.195], [-0.008, 11.527, 22.195], [-0.008, 8.633, 22.151], [-0.008, 2.713, 22.151], [2.069, 7.101, 22.138], [-2.085, 7.101, 22.138]]}}, {"contact_face": "(110)", "contact_strains_percent": [-0.2, -1.0], "area_angstrom2": 73.8, "formula": "As39Ga60In21Pt21", "electron_barrier_eV": 0.01, "hole_barrier_eV": 0.51, "interface_energy_J_per_m2": 0.77, "k_mesh": [4, 4, 1], "largest_force_eV_per_angstrom": 0.079, "relaxation_settled": true, "thickest_mixed_layer_angstrom": 0.0, "contact_atoms": 63, "contact_atoms_over_3.6_angstrom_from_the_semiconductors": 45, "structure_from_the_learned_potential": {"lattice_angstrom": [[4.154, 5.92, 0.0], [-8.308, 5.92, 0.0], [-1.43, -1.983, 42.375]], "species": ["Pt", "Ga", "Ga", "Pt", "Ga", "Ga", "Ga", "Ga", "Pt", "Ga", "Pt", "Ga", "Ga", "Pt", "Ga", "Ga", "Pt", "Ga", "As", "As", "In", "In", "As", "In", "Ga", "Ga", "Ga", "As", "As", "As", "As", "As", "As", "In", "In", "In", "Ga", "Ga", "Ga", "As", "As", "As", "As", "In", "As", "In", "As", "In", "Ga", "As", "Ga", "As", "Ga", "As", "As", "In", "As", "In", "As", "In", "Ga", "As", "Ga", "As", "Ga", "As", "As", "In", "As", "In", "As", "In", "Ga", "As", "Ga", "As", "Ga", "As", "As", "As", "As", "In", "In", "In", "Ga", "Ga", "Ga", "As", "As", "As", "As", "In", "In", "As", "As", "In", "Ga", "Pt", "Ga", "Ga", "Pt", "Ga", "Ga", "Pt", "Ga", "Pt", "Ga", "Ga", "Ga", "Pt", "Ga", "Ga", "Ga", "Pt", "Ga", "Ga", "Ga", "Ga", "Ga", "Ga", "Pt", "Pt", "Pt", "Ga", "Ga", "Ga", "Ga", "Ga", "Ga", "Pt", "Pt", "Pt", "Ga", "Ga", "Ga", "Ga", "Ga", "Ga", "Pt", "Pt", "Pt"], "cartesian_positions_angstrom": [[-1.667, 8.516, -18.134], [-0.928, 2.15, -18.057], [0.479, 7.078, -18.028], [-0.228, 4.627, -17.952], [1.832, 3.1, -17.933], [-3.746, 9.989, -17.916], [-5.079, 5.062, -17.961], [-2.416, 6.058, -17.956], [-7.227, 6.521, -17.769], [-0.274, 8.924, -16.034], [1.894, 7.622, -15.942], [-1.622, 4.177, -15.948], [-2.956, 7.932, -15.968], [-5.129, 9.476, -15.857], [1.149, 5.215, -15.839], [-5.729, 7.036, -15.829], [-3.753, 5.511, -15.789], [3.891, 6.129, -15.602], [-4.031, 10.571, -13.549], [-0.024, 4.571, -13.56], [-6.252, 8.889, -13.47], [-1.944, 8.915, -13.586], [-3.99, 4.591, -13.448], [-2.052, 2.743, -13.465], [-0.046, 5.902, -11.456], [-4.118, 5.948, -11.412], [-4.163, 11.811, -11.376], [-2.065, 7.331, -11.488], [-6.227, 7.26, -11.443], [2.072, 7.204, -11.352], [-0.01, 4.555, -9.364], [-4.139, 4.584, -9.339], [-4.135, 10.447, -9.326], [-6.239, 8.886, -9.361], [-2.038, 8.882, -9.368], [-2.083, 2.967, -9.324], [-0.003, 5.915, -7.271], [-4.148, 11.841, -7.261], [-4.149, 5.932, -7.258], [-6.232, 7.289, -7.279], [-2.067, 7.291, -7.281], [2.077, 7.274, -7.265], [-4.154, 4.557, -5.193], [-2.077, 8.88, -5.193], [-4.154, 10.478, -5.193], [-6.231, 8.88, -5.193], [0.0, 4.557, -5.193], [-2.077, 2.96, -5.193], [-4.154, 5.92, -3.116], [-2.077, 7.283, -3.116], [-8.308, 5.92, -3.116], [-6.231, 7.283, -3.116], [0.0, 5.92, -3.116], [2.077, 7.283, -3.116], [-4.154, 4.557, -1.038], [-2.077, 8.88, -1.038], [-4.154, 10.478, -1.038], [-6.231, 8.88, -1.038], [0.0, 4.557, -1.038], [-2.077, 2.96, -1.038], [-4.154, 5.92, 1.038], [-2.077, 7.283, 1.038], [-8.308, 5.92, 1.038], [-6.231, 7.283, 1.038], [0.0, 5.92, 1.038], [2.077, 7.283, 1.038], [-4.154, 4.557, 3.116], [-2.077, 8.88, 3.116], [-4.154, 10.478, 3.116], [-6.231, 8.88, 3.116], [0.0, 4.557, 3.116], [-2.077, 2.96, 3.116], [-4.154, 5.92, 5.193], [-2.077, 7.283, 5.193], [-8.308, 5.92, 5.193], [-6.231, 7.283, 5.193], [0.0, 5.92, 5.193], [2.077, 7.283, 5.193], [-4.141, 4.521, 7.248], [0.004, 4.574, 7.266], [-4.168, 10.476, 7.286], [-6.241, 8.889, 7.257], [-2.048, 2.949, 7.284], [-2.093, 8.88, 7.276], [-4.172, 5.891, 9.293], [0.024, 5.942, 9.333], [-4.206, 11.818, 9.382], [-6.246, 7.204, 9.282], [-2.082, 7.258, 9.365], [2.079, 7.322, 9.407], [0.16, 4.578, 11.362], [-6.202, 8.654, 11.402], [-2.104, 8.896, 11.383], [-4.188, 10.486, 11.494], [-4.041, 4.642, 11.462], [-1.952, 2.988, 11.5], [-4.433, 6.109, 13.515], [0.398, 5.499, 13.7], [-3.017, 11.121, 13.784], [-1.576, 7.021, 13.749], [-0.99, 9.456, 13.78], [1.19, 7.924, 13.875], [2.523, 4.162, 13.907], [-6.418, 7.609, 13.873], [-0.276, 2.989, 13.945], [-3.094, 6.505, 15.672], [1.733, 6.05, 15.864], [-0.944, 5.052, 15.858], [-3.773, 4.047, 15.849], [-4.392, 10.538, 15.918], [-2.346, 9.006, 15.852], [0.477, 1.146, 15.964], [-5.1, 8.063, 16.0], [-1.675, 2.587, 16.04], [-3.073, 11.0, 18.078], [-0.257, 3.072, 18.094], [-1.73, 7.011, 17.856], [2.532, 4.116, 18.05], [1.083, 8.011, 18.091], [-4.396, 6.005, 17.896], [0.39, 5.55, 18.007], [-1.002, 9.479, 17.989], [-6.457, 7.535, 18.104], [1.789, 6.048, 20.116], [-3.791, 4.066, 20.129], [-5.134, 8.04, 20.219], [-0.97, 5.062, 20.125], [-2.352, 8.999, 20.118], [0.425, 1.118, 20.191], [-3.06, 6.535, 20.018], [-4.431, 10.496, 20.233], [-1.68, 2.598, 20.193], [-1.688, 7.026, 22.169], [-3.14, 10.97, 22.421], [-0.29, 3.1, 22.295], [-4.439, 6.029, 22.153], [2.515, 4.052, 22.363], [1.092, 8.066, 22.31], [-6.525, 7.503, 22.321], [0.429, 5.567, 22.222], [-1.031, 9.509, 22.262]]}, "structure_relaxed_in_r2scan": {"lattice_angstrom": [[4.154, 5.92, 0.0], [-8.308, 5.92, 0.0], [-1.365, -1.963, 42.308]], "species": ["Pt", "Ga", "Ga", "Pt", "Ga", "Ga", "Ga", "Ga", "Pt", "Ga", "Pt", "Ga", "Ga", "Pt", "Ga", "Ga", "Pt", "Ga", "As", "As", "In", "In", "As", "In", "Ga", "Ga", "Ga", "As", "As", "As", "As", "As", "As", "In", "In", "In", "Ga", "Ga", "Ga", "As", "As", "As", "As", "In", "As", "In", "As", "In", "Ga", "As", "Ga", "As", "Ga", "As", "As", "In", "As", "In", "As", "In", "Ga", "As", "Ga", "As", "Ga", "As", "As", "In", "As", "In", "As", "In", "Ga", "As", "Ga", "As", "Ga", "As", "As", "As", "As", "In", "In", "In", "Ga", "Ga", "Ga", "As", "As", "As", "As", "In", "In", "As", "As", "In", "Ga", "Pt", "Ga", "Ga", "Pt", "Ga", "Ga", "Pt", "Ga", "Pt", "Ga", "Ga", "Ga", "Pt", "Ga", "Ga", "Ga", "Pt", "Ga", "Ga", "Ga", "Ga", "Ga", "Ga", "Pt", "Pt", "Pt", "Ga", "Ga", "Ga", "Ga", "Ga", "Ga", "Pt", "Pt", "Pt", "Ga", "Ga", "Ga", "Ga", "Ga", "Ga", "Pt", "Pt", "Pt"], "cartesian_positions_angstrom": [[-1.681, 8.559, -18.126], [-0.938, 2.13, -18.034], [0.41, 7.049, -17.993], [-0.261, 4.593, -17.965], [1.806, 3.072, -17.924], [-3.782, 10.003, -17.892], [-5.111, 5.099, -17.928], [-2.424, 6.078, -17.972], [-7.248, 6.523, -17.788], [-0.272, 8.946, -16.047], [1.863, 7.588, -15.926], [-1.715, 4.152, -16.013], [-2.997, 7.952, -15.977], [-5.165, 9.428, -15.864], [1.135, 5.178, -15.868], [-5.847, 7.006, -15.742], [-3.791, 5.547, -15.789], [3.862, 6.062, -15.642], [-3.994, 10.574, -13.542], [0.035, 4.589, -13.542], [-6.202, 8.883, -13.43], [-1.91, 8.898, -13.605], [-3.955, 4.596, -13.441], [-1.981, 2.775, -13.479], [-0.007, 5.916, -11.451], [-4.098, 5.957, -11.41], [-4.142, 11.817, -11.38], [-2.037, 7.333, -11.479], [-6.202, 7.256, -11.4], [2.104, 7.224, -11.355], [0.008, 4.568, -9.356], [-4.124, 4.585, -9.339], [-4.121, 10.456, -9.322], [-6.224, 8.892, -9.348], [-2.028, 8.883, -9.371], [-2.064, 2.972, -9.333], [0.004, 5.917, -7.271], [-4.143, 11.841, -7.264], [-4.14, 5.928, -7.262], [-6.221, 7.288, -7.272], [-2.061, 7.293, -7.28], [2.085, 7.28, -7.266], [-4.154, 4.557, -5.193], [-2.077, 8.88, -5.193], [-4.154, 10.478, -5.193], [-6.231, 8.88, -5.193], [0.0, 4.557, -5.193], [-2.077, 2.96, -5.193], [-4.154, 5.92, -3.116], [-2.077, 7.283, -3.116], [-8.308, 5.92, -3.116], [-6.231, 7.283, -3.116], [0.0, 5.92, -3.116], [2.077, 7.283, -3.116], [-4.154, 4.557, -1.038], [-2.077, 8.88, -1.038], [-4.154, 10.478, -1.038], [-6.231, 8.88, -1.038], [0.0, 4.557, -1.038], [-2.077, 2.96, -1.038], [-4.154, 5.92, 1.038], [-2.077, 7.283, 1.038], [-8.308, 5.92, 1.038], [-6.231, 7.283, 1.038], [0.0, 5.92, 1.038], [2.077, 7.283, 1.038], [-4.154, 4.557, 3.116], [-2.077, 8.88, 3.116], [-4.154, 10.478, 3.116], [-6.231, 8.88, 3.116], [0.0, 4.557, 3.116], [-2.077, 2.96, 3.116], [-4.154, 5.92, 5.193], [-2.077, 7.283, 5.193], [-8.308, 5.92, 5.193], [-6.231, 7.283, 5.193], [0.0, 5.92, 5.193], [2.077, 7.283, 5.193], [-4.133, 4.533, 7.248], [0.01, 4.577, 7.268], [-4.16, 10.486, 7.282], [-6.233, 8.889, 7.266], [-2.046, 2.948, 7.29], [-2.084, 8.888, 7.271], [-4.158, 5.896, 9.306], [0.03, 5.944, 9.346], [-4.18, 11.822, 9.389], [-6.227, 7.216, 9.287], [-2.067, 7.259, 9.331], [2.096, 7.318, 9.401], [0.162, 4.576, 11.376], [-6.177, 8.666, 11.43], [-2.077, 8.884, 11.366], [-4.164, 10.491, 11.488], [-4.028, 4.66, 11.471], [-1.959, 2.969, 11.526], [-4.458, 6.045, 13.597], [0.359, 5.532, 13.724], [-3.034, 11.086, 13.807], [-1.716, 6.998, 13.678], [-1.036, 9.417, 13.802], [1.132, 7.944, 13.899], [2.44, 4.121, 13.982], [-6.462, 7.572, 13.887], [-0.273, 3.004, 13.961], [-3.087, 6.495, 15.749], [1.75, 6.071, 15.88], [-0.943, 5.089, 15.869], [-3.81, 4.071, 15.831], [-4.412, 10.501, 15.935], [-2.368, 8.966, 15.855], [0.422, 1.12, 15.97], [-5.108, 8.021, 15.996], [-1.696, 2.635, 16.026], [-3.069, 10.979, 18.063], [-0.253, 3.085, 18.058], [-1.717, 7.007, 17.896], [2.524, 4.099, 18.064], [1.064, 8.016, 18.057], [-4.414, 6.009, 17.925], [0.414, 5.555, 18.017], [-1.01, 9.48, 17.977], [-6.489, 7.522, 18.088], [1.81, 6.059, 20.13], [-3.784, 4.063, 20.091], [-5.112, 8.049, 20.161], [-0.97, 5.065, 20.11], [-2.366, 8.99, 20.106], [0.415, 1.131, 20.188], [-3.069, 6.511, 20.033], [-4.418, 10.513, 20.215], [-1.68, 2.612, 20.13], [-1.656, 7.039, 22.128], [-3.097, 10.998, 22.364], [-0.27, 3.088, 22.225], [-4.452, 6.044, 22.171], [2.539, 4.081, 22.321], [1.11, 8.059, 22.249], [-6.486, 7.553, 22.274], [0.43, 5.561, 22.214], [-1.0, 9.511, 22.213]]}}, {"contact_face": "(100)", "contact_strains_percent": [5.0, -0.2], "area_angstrom2": 73.8, "formula": "As39Ga50In22Pt19", "electron_barrier_eV": -0.02, "hole_barrier_eV": 0.54, "interface_energy_J_per_m2": 0.84, "k_mesh": [4, 2, 1], "largest_force_eV_per_angstrom": 0.058, "relaxation_settled": true, "thickest_mixed_layer_angstrom": 0.0, "contact_atoms": 51, "contact_atoms_over_3.6_angstrom_from_the_semiconductors": 29, "structure_from_the_learned_potential": {"lattice_angstrom": [[0.0, 5.92, 0.0], [-12.462, 0.0, 0.0], [3.697, -0.228, 39.793]], "species": ["Pt", "Pt", "Pt", "Pt", "Ga", "Ga", "Ga", "Ga", "Ga", "Ga", "Ga", "Ga", "Pt", "Pt", "Pt", "Pt", "As", "As", "In", "In", "As", "In", "As", "Ga", "Ga", "Ga", "As", "As", "As", "As", "As", "In", "In", "In", "Ga", "Ga", "Ga", "As", "As", "As", "As", "In", "As", "In", "As", "In", "Ga", "As", "Ga", "As", "Ga", "As", "As", "In", "As", "In", "As", "In", "Ga", "As", "Ga", "As", "Ga", "As", "As", "In", "As", "In", "As", "In", "Ga", "As", "Ga", "As", "Ga", "As", "As", "As", "As", "In", "In", "In", "Ga", "Ga", "As", "Ga", "As", "As", "As", "As", "In", "In", "In", "In", "As", "Pt", "Pt", "Pt", "Ga", "Ga", "Ga", "Ga", "Ga", "Ga", "Ga", "Ga", "Pt", "Pt", "Pt", "Pt", "Ga", "Ga", "Ga", "Ga", "Ga", "Ga", "Ga", "Ga", "Pt", "Pt", "Pt", "Pt", "Ga", "Ga", "Ga", "Ga", "Ga", "Ga", "Ga", "Ga"], "cartesian_positions_angstrom": [[-8.908, 3.76, -18.091], [-12.023, 0.73, -18.043], [-5.739, 0.832, -17.941], [-2.696, 3.704, -17.932], [-7.313, 5.192, -16.715], [-1.089, 5.186, -16.651], [-4.179, 5.266, -16.552], [-7.337, 2.346, -16.594], [-1.144, 2.139, -16.542], [-10.395, 2.17, -16.596], [-10.431, 5.198, -16.548], [-4.213, 2.262, -16.294], [-12.011, 3.674, -15.285], [-8.763, 0.687, -15.227], [-5.84, 3.939, -15.124], [-2.559, 0.651, -15.049], [-0.657, 5.266, -13.783], [-3.925, 4.827, -13.7], [-10.053, 2.744, -13.723], [-6.882, 1.974, -13.723], [-8.107, 4.708, -13.642], [-2.022, 2.9, -13.582], [-10.328, 1.301, -11.518], [-4.102, 5.93, -11.442], [-0.054, 6.027, -11.428], [-8.253, 5.764, -11.355], [-2.097, 1.494, -11.357], [-6.222, 1.268, -11.342], [-12.436, 4.579, -9.395], [-4.143, 4.597, -9.341], [-8.339, 4.482, -9.284], [-10.414, 2.897, -9.414], [-6.205, 2.992, -9.348], [-2.071, 3.031, -9.267], [-12.443, 5.912, -7.275], [-8.315, 5.922, -7.257], [-4.158, 5.938, -7.253], [-10.389, 1.367, -7.285], [-6.231, 1.368, -7.283], [-2.062, 1.357, -7.262], [-8.308, 4.557, -5.193], [-10.385, 2.96, -5.193], [-4.154, 4.557, -5.193], [-6.231, 2.96, -5.193], [-12.462, 4.557, -5.193], [-2.077, 2.96, -5.193], [-8.308, 0.0, -3.116], [-10.385, 1.363, -3.116], [-4.154, 0.0, -3.116], [-6.231, 1.363, -3.116], [-12.462, 0.0, -3.116], [-2.077, 1.363, -3.116], [-8.308, 4.557, -1.038], [-10.385, 2.96, -1.038], [-4.154, 4.557, -1.038], [-6.231, 2.96, -1.038], [-12.462, 4.557, -1.038], [-2.077, 2.96, -1.038], [-8.308, 0.0, 1.038], [-10.385, 1.363, 1.038], [-4.154, 0.0, 1.038], [-6.231, 1.363, 1.038], [-12.462, 0.0, 1.038], [-2.077, 1.363, 1.038], [-8.308, 4.557, 3.116], [-10.385, 2.96, 3.116], [-4.154, 4.557, 3.116], [-6.231, 2.96, 3.116], [-12.462, 4.557, 3.116], [-2.077, 2.96, 3.116], [-8.308, 0.0, 5.193], [-10.385, 1.363, 5.193], [-4.154, 0.0, 5.193], [-6.231, 1.363, 5.193], [-12.462, 0.0, 5.193], [-2.077, 1.363, 5.193], [-4.136, 4.499, 7.191], [-8.345, 4.57, 7.287], [-12.464, 4.549, 7.302], [-6.25, 3.018, 7.196], [-2.058, 2.924, 7.31], [-10.409, 2.933, 7.304], [-8.269, 6.059, 9.247], [-4.156, 5.782, 9.253], [-6.15, 1.428, 9.24], [-12.467, 5.841, 9.427], [-2.106, 1.252, 9.379], [-10.403, 1.386, 9.45], [-4.24, 4.627, 11.523], [-0.023, 4.599, 11.641], [-6.231, 2.594, 11.633], [-7.356, 5.431, 11.7], [-10.353, 2.824, 11.703], [-3.067, 1.82, 11.742], [-11.515, 0.528, 13.053], [-2.035, 3.843, 13.099], [-5.085, 0.558, 13.122], [-8.269, 3.481, 13.263], [-0.658, 2.189, 14.491], [-9.837, 5.042, 14.527], [-3.589, 2.195, 14.581], [-6.678, 5.002, 14.599], [-6.612, 1.987, 14.619], [-3.634, 5.071, 14.658], [-0.534, 5.082, 14.707], [-9.708, 2.138, 14.75], [-11.435, 3.507, 15.94], [-8.303, 0.54, 16.037], [-2.066, 0.67, 16.024], [-5.156, 3.565, 16.097], [-6.742, 2.038, 17.468], [-3.562, 5.056, 17.488], [-0.462, 2.069, 17.475], [-9.911, 4.981, 17.427], [-3.626, 2.067, 17.504], [-0.517, 5.017, 17.47], [-9.919, 2.023, 17.502], [-6.759, 5.01, 17.492], [-8.344, 3.498, 18.89], [-5.178, 0.57, 18.928], [-2.038, 3.516, 18.924], [-11.436, 0.534, 18.93], [-6.772, 4.987, 20.297], [-3.592, 2.034, 20.347], [-0.518, 5.001, 20.384], [-9.892, 2.032, 20.372], [-3.584, 5.028, 20.313], [-0.502, 2.035, 20.385], [-9.909, 4.946, 20.318], [-6.786, 2.022, 20.338]]}, "structure_relaxed_in_r2scan": {"lattice_angstrom": [[0.0, 5.92, 0.0], [-12.462, 0.0, 0.0], [3.779, -0.444, 39.674]], "species": ["Pt", "Pt", "Pt", "Pt", "Ga", "Ga", "Ga", "Ga", "Ga", "Ga", "Ga", "Ga", "Pt", "Pt", "Pt", "Pt", "As", "As", "In", "In", "As", "In", "As", "Ga", "Ga", "Ga", "As", "As", "As", "As", "As", "In", "In", "In", "Ga", "Ga", "Ga", "As", "As", "As", "As", "In", "As", "In", "As", "In", "Ga", "As", "Ga", "As", "Ga", "As", "As", "In", "As", "In", "As", "In", "Ga", "As", "Ga", "As", "Ga", "As", "As", "In", "As", "In", "As", "In", "Ga", "As", "Ga", "As", "Ga", "As", "As", "As", "As", "In", "In", "In", "Ga", "Ga", "As", "Ga", "As", "As", "As", "As", "In", "In", "In", "In", "As", "Pt", "Pt", "Pt", "Ga", "Ga", "Ga", "Ga", "Ga", "Ga", "Ga", "Ga", "Pt", "Pt", "Pt", "Pt", "Ga", "Ga", "Ga", "Ga", "Ga", "Ga", "Ga", "Ga", "Pt", "Pt", "Pt", "Pt", "Ga", "Ga", "Ga", "Ga", "Ga", "Ga", "Ga", "Ga"], "cartesian_positions_angstrom": [[-8.945, 3.731, -18.16], [-12.009, 0.847, -17.929], [-5.79, 0.822, -17.909], [-2.659, 3.803, -17.847], [-7.343, 5.127, -16.759], [-1.001, 5.208, -16.583], [-4.227, 5.302, -16.526], [-7.348, 2.375, -16.59], [-1.222, 2.182, -16.471], [-10.244, 2.154, -16.579], [-10.377, 5.228, -16.579], [-4.202, 2.271, -16.341], [-11.898, 3.618, -15.342], [-8.68, 0.647, -15.223], [-5.87, 3.948, -15.135], [-2.56, 0.595, -15.032], [-0.652, 5.1, -13.768], [-4.011, 4.816, -13.706], [-9.986, 2.702, -13.726], [-6.878, 1.991, -13.698], [-8.116, 4.703, -13.583], [-2.153, 2.869, -13.558], [-10.335, 1.308, -11.49], [-4.125, 5.89, -11.454], [-0.033, 5.991, -11.469], [-8.259, 5.788, -11.347], [-2.101, 1.422, -11.365], [-6.221, 1.278, -11.311], [-12.442, 4.58, -9.4], [-4.138, 4.586, -9.34], [-8.346, 4.493, -9.28], [-10.42, 2.904, -9.4], [-6.21, 3.007, -9.339], [-2.066, 3.009, -9.298], [-12.45, 5.909, -7.281], [-8.314, 5.924, -7.259], [-4.154, 5.938, -7.26], [-10.392, 1.363, -7.279], [-6.232, 1.369, -7.283], [-2.063, 1.36, -7.264], [-8.308, 4.557, -5.193], [-10.385, 2.96, -5.193], [-4.154, 4.557, -5.193], [-6.231, 2.96, -5.193], [-12.462, 4.557, -5.193], [-2.077, 2.96, -5.193], [-8.308, 0.0, -3.116], [-10.385, 1.363, -3.116], [-4.154, 0.0, -3.116], [-6.231, 1.363, -3.116], [-12.462, 0.0, -3.116], [-2.077, 1.363, -3.116], [-8.308, 4.557, -1.038], [-10.385, 2.96, -1.038], [-4.154, 4.557, -1.038], [-6.231, 2.96, -1.038], [-12.462, 4.557, -1.038], [-2.077, 2.96, -1.038], [-8.308, 0.0, 1.038], [-10.385, 1.363, 1.038], [-4.154, 0.0, 1.038], [-6.231, 1.363, 1.038], [-12.462, 0.0, 1.038], [-2.077, 1.363, 1.038], [-8.308, 4.557, 3.116], [-10.385, 2.96, 3.116], [-4.154, 4.557, 3.116], [-6.231, 2.96, 3.116], [-12.462, 4.557, 3.116], [-2.077, 2.96, 3.116], [-8.308, 0.0, 5.193], [-10.385, 1.363, 5.193], [-4.154, 0.0, 5.193], [-6.231, 1.363, 5.193], [-12.462, 0.0, 5.193], [-2.077, 1.363, 5.193], [-4.141, 4.512, 7.192], [-8.354, 4.58, 7.288], [-12.468, 4.564, 7.305], [-6.258, 3.031, 7.196], [-2.064, 2.932, 7.319], [-10.414, 2.937, 7.309], [-8.264, 6.056, 9.28], [-4.163, 5.798, 9.26], [-6.15, 1.432, 9.219], [-12.472, 5.855, 9.444], [-2.111, 1.271, 9.385], [-10.413, 1.391, 9.445], [-4.261, 4.664, 11.519], [-0.029, 4.611, 11.645], [-6.207, 2.628, 11.608], [-7.443, 5.509, 11.788], [-10.363, 2.819, 11.709], [-3.101, 1.848, 11.747], [-11.526, 0.538, 13.09], [-2.047, 3.896, 13.062], [-5.107, 0.588, 13.137], [-8.26, 3.452, 13.275], [-0.689, 2.236, 14.487], [-9.794, 5.052, 14.563], [-3.592, 2.223, 14.572], [-6.661, 5.023, 14.604], [-6.568, 2.051, 14.61], [-3.656, 5.064, 14.644], [-0.554, 5.086, 14.721], [-9.794, 2.134, 14.706], [-11.448, 3.532, 15.925], [-8.257, 0.646, 15.98], [-2.106, 0.676, 15.983], [-5.147, 3.606, 16.115], [-6.707, 2.057, 17.449], [-3.491, 5.022, 17.485], [-0.435, 2.022, 17.404], [-9.883, 5.007, 17.368], [-3.621, 2.078, 17.46], [-0.524, 5.034, 17.453], [-9.96, 2.049, 17.456], [-6.814, 5.032, 17.444], [-8.373, 3.508, 18.823], [-5.18, 0.548, 18.881], [-1.966, 3.456, 18.897], [-11.41, 0.536, 18.898], [-6.717, 4.886, 20.242], [-3.438, 1.885, 20.26], [-0.373, 4.888, 20.313], [-9.801, 1.94, 20.316], [-3.603, 4.924, 20.22], [-0.491, 1.957, 20.399], [-9.906, 4.924, 20.284], [-6.875, 1.952, 20.217]]}}], "notes_on_the_results": {"notes": ["at electron barriers under 0.17 eV the Fermi level is inside r²SCAN's own conduction band, whose electrons may hold the barrier up", "the search could add or remove atoms at the chemical potentials given, as if from a reservoir, and the interface energy includes what that gained; had the two crystals been their only source, with pure elements left over or the alloy's proportions shifted, the same cells would give 0.76 J/m², or less if those elements reacted in turn", "the calculated gap is 0.2 to 0.4 eV narrower than the measured one"]}, "run_times": ["structure search with the learned potential PET-MAD, 3 runs (94 to 141 atoms): 482 to 1,352 s each on 16 vCPUs (AMD EPYC).", "r²SCAN relaxation in our DFT code, 3 runs (94 to 141 atoms): 66 to 278 s each on 16 vCPUs (AMD EPYC).", "r²SCAN single point in our DFT code (94 atoms): 362 s on 16 vCPUs (AMD EPYC).", "r²SCAN single point in our DFT code (141 atoms): 190 s on 60 vCPUs (AMD EPYC).", "r²SCAN single point in our DFT code (130 atoms): 181 s on 16 vCPUs (AMD EPYC)."]}